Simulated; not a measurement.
{"formula": "In2AsP", "space_group": "P-4m2", "property": "point defect", "of": {"defect": "Mg on In's site"}, "method": {"name": "HSE06 supercell at one k-point, with the atoms held where r²SCAN+rVV10 left them after a search in PBEsol, and corrected for its size", "program": "VASP 6.6.1, with our DFT code for the band gap and the permittivities, and pydefect 0.10.1 for the correction", "known_error": "Only two deep acceptors' levels were checked, which were 0.06 and 0.13 eV deeper than measured."}, "notes": ["Charges from +1 to −1 were calculated, in a supercell of 48 atoms whose images lie 11.2 Å apart. There, at one mean-value k-point, away from Γ, VASP relaxed eight defect structures with PBEsol, and then, with r²SCAN+rVV10, the best at each charge that the defect held. A relaxation stops, often at its first step in the second functional, once it is predicted to gain under 4 meV more in the first or 8 meV in the second, and that gain is counted. One that runs out of steps may have up to 50 meV left. The size correction (after Kumagai and Oba) uses a static permittivity of 13.9 to 14.0 by axis.", "Only the nearest neighbours are listed, so longer bonds may be left out.", "A shallow level's depth isn't the hybrid's own, since the model takes its mass and permittivity from the study in r²SCAN."], "caution": "Some of these results are doubtful; see the notes after them.", "structure": {"cell": {"a": 4.231, "c": 5.98}, "sites": [["In", "2g", 0, 0.5, 0.2578], ["As", "1a", 0, 0, 0], ["P", "1c", 0.5, 0.5, 0.5]], "relaxed_in": "r²SCAN+rVV10", "starting_structure": "a calculated one from the Materials Project"}, "values": {"host_band_gap_eV": 0.88, "stable_charges": [0, -1], "transition_levels": [{"charges": "0/-1", "above_valence_band_eV": 0.02, "below_conduction_band_eV": 0.86, "kind": "shallow acceptor"}]}, "ground_state": {"method": "r²SCAN+rVV10", "program": "our DFT code", "energy_above_hull_meV_per_atom": 5, "magnetic_order": "none"}, "notes_on_the_results": {"notes": ["VASP then ran HSE06 on two of the defect's structures and on the perfect cell, with the atoms held. Those are the states that were stable in r²SCAN or might become so, and the hybrid hasn't tested any other charge. The valence-band top is the perfect cell's highest level, moved by r²SCAN's step from its k-point to the true top, and the gap of 0.9 eV is HSE06's by our DFT code.", "As the Fermi level rises through the gap, the defect's charge goes from 0 to −1. (0/−1) is shallow: no deeper state of its hole was found, and a hydrogen-like model with a calculated band mass of 0.32 free-electron masses binds it by roughly 0.023 eV. No positive state was found to be stable in the gap.", "Counting from the valence-band top, the study from r²SCAN+rVV10's energies, in the same gap, has (0/−1) shallow, about 0.023 eV from the valence-band top by a hydrogen-like model.", "At a charge of −1, it has 2 P at 2.50 Å and 2 As at 2.56 Å, where In had 2 P at 2.56 Å and 2 As at 2.62 Å.", "In HSE06 some of the charge is in a band at a charge of 0, so that state is left out.", "These further numbers aren't settled. A state at a charge of 0 isn't counted, since some of the charge is in a band. If it is counted, then by HSE06's own states, at 0 and −1, (0/−1) lies 0.15 eV above the valence-band top. The energy of so spread a hole depends on the cell. At its one k-point, the perfect crystal's highest filled level lies 0.12 eV below the valence-band top, and the hole gains up to 0.10 eV by exchange with itself.", "Another form of this crystal is 3 meV per atom lower, so this one may be unstable to a distortion that this supercell can't hold.", "The remaining notes are on the crystal's structure and ground state.", "At its size, the gap in r²SCAN+rVV10 is typically 20 to 40% too narrow, by our tests, and can be under half the real one."]}, "run_times": {"this_property": ["Our DFT code, r²SCAN single point, 2 runs (4 atoms): 4 s (96 k-points) and 6 s (392 k-points) on 4 vCPUs (AMD EPYC).", "Our DFT code, r²SCAN single point with band energies, 3 runs (4 atoms): from 6 s (216 k-points, bands at 3 k-points) to 10 s (216 k-points, bands at 123 k-points) on 4 vCPUs (AMD EPYC), summing to 22 s.", "Our DFT code, HSE06 single point (4 atoms, 245 k-points): 21 s on 16 vCPUs (AMD EPYC).", "Our DFT code, r²SCAN DFPT Γ-point phonons, permittivity and Born charges with their ground state (4 atoms, 392 k-points, further k-points of its own for the field's response): 32 s on 16 vCPUs (AMD EPYC).", "pydefect, finite-size charge corrections, 8 runs: 2 s each on 4 vCPUs (AMD EPYC), summing to 16 s.", "Its runs, timed or not, include those on the perfect crystal, and the semilocal search for the defect's structures."]}}